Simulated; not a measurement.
{"formula": "C19H21NO3", "space_group": "P1", "property": "refractive index and optical absorption", "method": {"name": "r²SCAN+rVV10 by independent particles, moved to HSE06's gap, without excitons, local fields, phonons or spin–orbit coupling", "program": "dft", "known_error": "In our tests on three crystals of molecules or rare-gas atoms the refractive index was 6 to 9% too high, partly because their relaxed cells are denser than the measured ones."}, "notes": ["Local fields, which are strong in a molecule or a molecular ion, would lower the index most along its bonds, and can halve the birefringence, though they hardly changed a carbonate's.", "The onsets rest on HSE06's gap, which is too narrow in such crystals, and leave out excitons, which lower a real edge and so take back much of that error, or reverse it. In our two tests, that gap lay 0.3 and 0.4 eV above the measured edge of absorption.", "Coordinates of k are in the reciprocal axes of the conventional cell.", "The remaining notes are on the crystal's structure and ground state.", "In a crystal of molecules, the gap in r²SCAN+rVV10 was typically 35 to 45% narrower than by G₀W₀ in our tests."], "structure": {"cell": {"a": 6.753, "b": 7.622, "c": 8.042, "alpha": 112.77, "beta": 92.1, "gamma": 97.28}, "sites": [["C", "1a", 0, 0, 0], ["C", "1a", 0.0043, 0.0628, 0.203], ["C", "1a", 0.0113, 0.5831, 0.0585], ["C", "1a", 0.0309, 0.1809, 0.58], ["C", "1a", 0.0593, 0.7969, 0.8962], ["C", "1a", 0.0816, 0.7714, 0.7008], ["C", "1a", 0.1674, 0.1932, 0.3119], ["C", "1a", 0.1802, 0.2536, 0.4991], ["C", "1a", 0.2583, 0.7826, 0.9838], ["C", "1a", 0.3678, 0.6179, 0.1723], ["C", "1a", 0.3975, 0.7097, 0.3593], ["C", "1a", 0.4699, 0.4641, 0.0795], ["C", "1a", 0.524, 0.219, 0.8032], ["C", "1a", 0.5292, 0.6511, 0.4577], ["C", "1a", 0.6029, 0.4058, 0.1776], ["C", "1a", 0.6313, 0.4998, 0.3656], ["C", "1a", 0.8507, -0.0034, 0.2859], ["C", "1a", 0.8659, 0.0536, 0.4729], ["C", "1a", 0.9122, 0.6335, 0.9117], ["H", "1a", 0.0001, 0.4277, 0.0212], ["H", "1a", 0.0431, 0.223, 0.7256], ["H", "1a", 0.1114, 0.1018, 0.9739], ["H", "1a", 0.1242, 0.6315, 0.6219], ["H", "1a", 0.1969, 0.8834, 0.6967], ["H", "1a", 0.2858, 0.248, 0.2493], ["H", "1a", 0.3061, 0.3581, 0.5815], ["H", "1a", 0.3138, 0.8263, 0.4258], ["H", "1a", 0.4735, 0.1728, 0.6608], ["H", "1a", 0.4825, 0.1029, 0.8489], ["H", "1a", 0.5504, 0.7224, 0.6044], ["H", "1a", 0.6864, 0.2598, 0.8237], ["H", "1a", 0.6814, 0.2859, 0.1093], ["H", "1a", 0.7028, 0.9466, 0.9572], ["H", "1a", 0.734, 0.4509, 0.4394], ["H", "1a", 0.7176, 0.9008, 0.2063], ["H", "1a", 0.749, -0.0033, 0.5352], ["H", "1a", 0.763, 0.671, 0.9415], ["H", "1a", 0.8942, 0.5096, 0.7822], ["H", "1a", 0.9505, 0.6448, 0.1893], ["H", "1a", 0.9409, 0.7833, 0.638], ["O", "1a", 0.4264, 0.3802, 0.8977], ["O", "1a", 0.4246, 0.8646, 0.975], ["O", "1a", 0.8144, 0.0128, 0.9205], ["N", "1a", 0.2215, 0.6664, 0.0734]], "relaxed_in": "r²SCAN+rVV10", "starting_structure": "a measured one from the Crystallography Open Database"}, "values": {"refractive_index_at_long_wavelengths": 1.72, "electronic_permittivity": 2.97, "refractive_index_at_589_nm": 1.76, "refractive_index_at_589_nm_by_polarisation": {"at 9° from b": 1.69, "at 15° from a": 1.73, "nearly perpendicular to the ab plane": 1.84}, "birefringence_at_long_wavelengths": 0.138, "birefringence_at_589_nm": 0.154, "abbe_number": 30, "onset_of_direct_absorption_at_1_per_μm_eV": 5.07, "onset_above_band_gap_eV": 0.03, "onset_of_direct_absorption_at_10_per_μm_eV": 5.08, "direct_absorption_at_589_nm_per_μm": 0, "efficiency_of_an_ideal_solar_cell_0.5_μm_thick_by_direct_absorption_percent": 0.0}, "ground_state": {"method": "r²SCAN+rVV10", "program": "dft", "energy_above_hull_meV_per_atom": 167, "magnetic_order": "none"}, "notes_on_the_results": {"notes": ["Every transition is moved up by 0.88 eV, which makes the least direct gap 5.07 eV, as in HSE06. The band gap in HSE06 is 5.04 eV, and without phonons nothing is absorbed between the two.", "The transition across r²SCAN+rVV10's least direct gap, at the zone-boundary point k = (0, 0.5, 0), is weak: its Kane energy 2|p|²/m is 0.79 eV, as a mean over polarisations. The first transition at that point whose mean Kane energy is 1 eV or more lies 0.59 eV higher. But absorption is strong just above that gap, so the transition across the least direct gap doesn't describe the edge.", "Some polarisation reaches 1 per μm at 5.07 eV, and at 5.51 eV all of them do, a spread of 0.44 eV. The first polarisation lies at 36° from a and the last at 30° from a, 66° apart.", "Up to 12 eV, the mean ε₂, smoothed by 0.1 eV, has peaks of 1.4 at 5.2 eV, 6.5 at 6.2 eV and 0.56 at 7.2 eV."]}, "run_times": {"this_property": ["HSE06 single point with band energies (44 atoms, 18 k-points, bands at 6 k-points): 20 s on 16 vCPUs (AMD EPYC).", "r²SCAN+rVV10 single point with independent-particle optics (44 atoms, 48 k-points, 158 bands, k·p interpolation between the k-points): 30 s on 16 vCPUs (AMD EPYC).", "r²SCAN+rVV10 single point with independent-particle optics (44 atoms, 48 k-points, 1 k-point for the optics, 64 empty bands): 51 s on 16 vCPUs (Intel Xeon).", "Together these used 27 vCPU-minutes."]}}